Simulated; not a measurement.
{"conductor": "Cu (fcc)", "boundary": "Σ17 (410)[001] symmetric tilt boundary", "disorientation_deg": 28.1, "guest": "P", "series": ["The resistance that guests add to the Σ17 (410)[001] symmetric tilt boundary of Cu (fcc)", "The resistance that P adds to conductors' grain boundaries"], "method": "Landauer transmission at zero bias between two semi-infinite perfect crystals, from plane-wave PAW DFT in our DFT code, in r²SCAN, PBEsol and LAK (the meta-GGA of Lebeda, Aschebrock and Kümmel), all on one structure. The junction's potential comes from a slab of 111 atoms, with about 15 Å or more of each crystal, k-points that span 38 Å or more, a Gaussian smearing of 0.1 eV and no search for lower electronic states. Each crystal's potential comes from a bulk run of its own. The plane waves fade out smoothly around 450 eV in r²SCAN, 360 eV in PBEsol and 570 eV in LAK. The conductance per area, G, is averaged over the electrons' energies at 300 K, with the atoms at rest, and is summed over 892 inequivalent k-points in r²SCAN, which the program refined. With G₁ and G₂ the perfect crystals' ballistic conductances, the specific resistance is 1/G − (1/G₁ + 1/G₂)/2, a formula that takes the arriving electrons' directions to be randomised. 1 fΩ m² is 10⁻¹⁵ Ω m². Those sizes and methods are of the cell with 3.79 guests per nm². The clean boundary has the same cutoffs, in its own repeat.", "structure_found_by": "The clean boundary is flat, ordered and at 0 K. 1,750 trials on interatomic potentials, ranked by the learned potential PET-MAD, proposed its forms. r²SCAN relaxed the best in a periodic bicrystal, whose boundaries are about 12 Å apart, and this is the lowest that ended soundly, or the simplest that ties with it. It was then set between two perfect crystals at r²SCAN's lattice, which were held at the offset of that bicrystal's grains, and r²SCAN relaxed the 18 Å between them again, in a slab with about 7 Å or more of each. At 1.26 guests per nm², a learned potential proposed the guest's sites, r²SCAN relaxed 7 of them, and the lowest sound one was taken. Each denser cell starts from that site in a smaller repeat, with no new search, so it needn't be the lowest form at its coverage, and whether it would form wasn't calculated. Every cell was relaxed as a bicrystal with guests at one of its two boundaries, whose grains could part and slide, and then between perfect crystals as the clean one was. The guests are an ordered array, and not a random one. The dilute guest had no moment over 0.1 μB, so no cell has spin.", "tests": "On 15 ordered grain boundaries in 11 conductors, 25 Å of each crystal in the slab changed the resistance by at most 0.5%. Relaxing a region about 10 Å thicker around each of those boundaries changed its resistance by at most 2%. As a second code, SIESTA with TBtrans repeated 200 of our smaller ordered boundaries in PBEsol, on the same structures and by the same formula. Of those, 95 had a guest, and 183 were drawn at random. It gave no result on 2 more. Our DFT code's whole resistance differed from SIESTA's by a median 1.3%, and by at most 20%. In seven null tests, in which the guest was the host's own atom in a shaken supercell, the resistance came within 1.5% of the clean boundary's, and our margin for a real change is twice that. Without the refined run, what the guests add in the main method moved by a median 0.2% of the clean boundary's resistance, and by at most 3%, in 51 cells of 19 cases. A null test at copper's coherent twin was then 3.6% off, so without that run the margin is 7% at a boundary that reflects under a tenth.", "lab_check": "We found no usable measurement of what a known amount of an impurity adds to a boundary's resistance. On elemental metals' clean boundaries this method missed its lab check, as in earlier studies, since real polycrystals resisted up to several times as much.", "the_dilute_site": {"about": "In r²SCAN, PBEsol and RPBE, on r²SCAN's structures, scaled to each method's lattice, at a fixed length and at 0 K. A negative energy favours the boundary over the guest's lowest site in the bulk. In 20 tests, twice the area moved such an energy by about 0.04 eV on average (3 to 6% of the mean size), and by 0.2 eV at most. The lab check above isn't of these energies.", "sort": "in place of Cu", "distance_from_the_boundary's_plane_A": 1.24, "segregation_energy_eV": {"r²SCAN": -0.79, "PBEsol": -0.72, "RPBE": -0.67}}, "by_coverage": [{"guests_per_nm2": 1.26, "guests'_spacing_along_their_rows_and_between_those_A": [9.1, 8.7], "doubts": ["Some of these results are doubtful; see the notes after them."], "results": {"r²SCAN": {"specific_resistance_fOhm_m2": 0.233, "conductance_per_fOhm_m2": 0.8981, "perfect_crystal's_ballistic_conductance_per_fOhm_m2": 1.14, "percent_of_channels_reflected": 21.0, "program's_estimate_of_the_k_sum's_error_in_the_conductance_percent": 0.6}, "PBEsol": {"specific_resistance_fOhm_m2": 0.226, "conductance_per_fOhm_m2": 0.9056, "perfect_crystal's_ballistic_conductance_per_fOhm_m2": 1.14, "percent_of_channels_reflected": 20.5, "program's_estimate_of_the_k_sum's_error_in_the_conductance_percent": 0.6}, "LAK": {"specific_resistance_fOhm_m2": 0.244, "conductance_per_fOhm_m2": 0.888, "perfect_crystal's_ballistic_conductance_per_fOhm_m2": 1.13, "percent_of_channels_reflected": 21.6, "program's_estimate_of_the_k_sum's_error_in_the_conductance_percent": 0.5}}, "clean_boundary's_specific_resistance_fOhm_m2": {"r²SCAN": 0.129, "PBEsol": 0.128, "LAK": 0.133}, "added_resistance_fOhm_m2": {"r²SCAN": 0.104, "PBEsol": 0.098, "LAK": 0.11}, "added_as_percent_of_the_clean": {"r²SCAN": 81, "PBEsol": 77, "LAK": 83}, "agreement": "All 3 methods with a value have it raise the resistance, by 77% to 83%.", "in_r²SCAN": {"guest's_neighbours_within_1.25_times_its_shortest_bonds_A": {"Cu": [2.26, 2.33, 2.35, 2.35, 2.37, 2.38, 2.52, 2.52, 2.86, 2.86]}, "widening_over_the_clean_boundary_A": -0.01, "grains'_slide_from_the_start_A": 0.02, "largest_change_in_a_distance_under_3.5_A_from_the_start_A": 0.03, "guest's_Bader_charge_e": -0.56}, "notes_on_the_results": {"doubts": ["In r²SCAN and PBEsol and LAK this cell or the clean one lacks the second, refined self-consistent run, so their difference is less sure."]}}, {"guests_per_nm2": 3.79, "guests'_spacing_along_their_rows_and_between_those_A": [3.6, 7.4], "doubts": ["Some of these results are doubtful; see the notes after them."], "results": {"r²SCAN": {"specific_resistance_fOhm_m2": 0.439, "conductance_per_fOhm_m2": 0.758, "perfect_crystal's_ballistic_conductance_per_fOhm_m2": 1.14, "percent_of_channels_reflected": 33.3, "program's_estimate_of_the_k_sum's_error_in_the_conductance_percent": 0.5}, "PBEsol": {"specific_resistance_fOhm_m2": 0.419, "conductance_per_fOhm_m2": 0.7713, "perfect_crystal's_ballistic_conductance_per_fOhm_m2": 1.14, "percent_of_channels_reflected": 32.3, "program's_estimate_of_the_k_sum's_error_in_the_conductance_percent": 0.5}, "LAK": {"specific_resistance_fOhm_m2": 0.464, "conductance_per_fOhm_m2": 0.7422, "perfect_crystal's_ballistic_conductance_per_fOhm_m2": 1.13, "percent_of_channels_reflected": 34.4, "program's_estimate_of_the_k_sum's_error_in_the_conductance_percent": 0.5}}, "clean_boundary's_specific_resistance_fOhm_m2": {"r²SCAN": 0.129, "PBEsol": 0.128, "LAK": 0.133}, "added_resistance_fOhm_m2": {"r²SCAN": 0.31, "PBEsol": 0.291, "LAK": 0.331}, "added_as_percent_of_the_clean": {"r²SCAN": 240, "PBEsol": 227, "LAK": 248}, "agreement": "All 3 methods with a value have it raise the resistance, by 227% to 248%.", "in_r²SCAN": {"guest's_neighbours_within_1.25_times_its_shortest_bonds_A": {"Cu": [2.27, 2.3, 2.31, 2.34, 2.34, 2.39, 2.5, 2.5]}, "widening_over_the_clean_boundary_A": -0.03, "grains'_slide_from_the_start_A": 0.23, "largest_change_in_a_distance_under_3.5_A_from_the_start_A": 0.22, "guest's_Bader_charge_e": -0.53}, "notes_on_the_results": {"doubts": ["In r²SCAN and PBEsol and LAK this cell or the clean one lacks the second, refined self-consistent run, so their difference is less sure."]}}], "the_boundary": {"about": "In r²SCAN, for the clean boundary in the periodic bicrystal. A bond joins atoms within 3.05 Å. An atom is disturbed if its neighbours lie, as a root mean square, over a tenth of the shortest bond from their places in either grain.", "lattice_constants_A": [3.576, 3.576, 3.576], "energy_J_m2": 0.984, "excess_volume_A3_per_A2": 0.25, "repeat's_area_A2": 26.4, "the_boundary's_plane_is": "a mirror", "disturbed_atoms_per_nm2": 26.6, "net_bonds_missing_per_nm2": 11.4, "shortest_distances_A": {"bicrystal": {"Cu–Cu": 2.31}, "bulk": {"Cu–Cu": 2.53}}}, "structure_at_3.79_guests_per_nm2": {"guest's_place_among_the_atoms_between_counted_from_0": 18, "repeat_in_the_plane_A": [[3.5757, 0.0, 0.0], [-1.7878, 7.3714, 0.0]], "lower_crystal": {"fills_the_heights_below_A": 2.959, "vectors_A": [[-3.5757, 0.0, 0.0], [-1.7878, -7.3714, 0.0], [-1.7878, -1.7344, 0.4336]], "atoms_A": [["Cu", 0.003, 4.561, 5.777]]}, "atoms_between_A": [["Cu", 0.003, 0.223, 3.183], ["Cu", 0.003, 5.861, 3.617], ["Cu", 1.791, 4.134, 4.047], ["Cu", 0.003, 2.399, 4.474], ["Cu", 1.791, 0.66, 4.908], ["Cu", 1.791, 6.294, 5.361], ["Cu", 0.003, 4.561, 5.797], ["Cu", 1.791, 2.83, 6.201], ["Cu", 0.003, 1.108, 6.636], ["Cu", 0.003, 6.729, 7.084], ["Cu", 1.791, 4.958, 7.533], ["Cu", 0.003, 3.258, 7.976], ["Cu", 1.791, 1.595, 8.38], ["Cu", 1.791, 7.199, 8.742], ["Cu", 0.003, 5.344, 9.289], ["Cu", 1.791, 3.679, 9.914], ["Cu", 0.003, 2.036, 10.169], ["Cu", 1.791, 0.185, 10.401], ["P", 1.791, 5.843, 10.715], ["Cu", 0.003, 0.404, 11.968], ["Cu", 1.791, 2.149, 12.026], ["Cu", 0.003, 3.879, 12.193], ["Cu", 1.791, 5.553, 12.963], ["Cu", 0.003, 7.364, 13.504], ["Cu", 0.003, 1.82, 13.862], ["Cu", 1.79, 3.465, 14.193], ["Cu", 0.003, 5.141, 14.648], ["Cu", 1.791, 6.921, 15.129], ["Cu", 1.791, 1.324, 15.588], ["Cu", 0.003, 3.039, 16.016], ["Cu", 1.791, 4.753, 16.413], ["Cu", 0.003, 6.485, 16.84], ["Cu", 0.003, 0.854, 17.299], ["Cu", 1.79, 2.598, 17.745], ["Cu", 0.003, 4.334, 18.169], ["Cu", 1.791, 6.06, 18.592], ["Cu", 1.791, 0.422, 19.027], ["Cu", 0.003, 2.16, 19.472], ["Cu", 1.791, 3.896, 19.906], ["Cu", 0.003, 5.63, 20.337], ["Cu", -1.785, 7.361, 20.766]], "upper_crystal": {"fills_the_heights_above_A": 20.989, "vectors_A": [[3.5757, 0.0, 0.0], [1.7878, 7.3714, 0.0], [1.7878, 1.7344, 0.4336]], "atoms_A": [["Cu", 1.791, 2.591, 17.737]]}}, "run_times": ["r²SCAN relaxation between two leads, in our DFT code (73 atoms): 11 s on one H200.", "r²SCAN relaxation of a bicrystal and its third vector, in our DFT code, 2 runs (162 atoms): 42 to 205 s each on 32 vCPUs (AMD EPYC).", "r²SCAN relaxation between two leads, in our DFT code, 2 runs (73 to 219 atoms): 68 to 678 s each on 32 vCPUs (AMD EPYC).", "r²SCAN transmission in our DFT code, 2 runs (111 to 333 atoms): 91 to 431 s each on one H100.", "PBEsol transmission in our DFT code, 2 runs (111 to 333 atoms): 68 to 344 s each on one H100.", "LAK transmission in our DFT code, 2 runs (111 to 333 atoms): 75 to 816 s each on one H100.", "r²SCAN relaxation of a bicrystal and its third vector, in our DFT code, 2 runs (54 atoms): 29 to 159 s each on 16 vCPUs (Intel Xeon, Intel Xeon 6975P-C).", "r²SCAN transmission in our DFT code (111 atoms): 2,104 s on 32 vCPUs (Intel Xeon).", "PBEsol transmission in our DFT code (111 atoms): 2,101 s on 32 vCPUs (Intel Xeon).", "LAK transmission in our DFT code (111 atoms): 1,578 s on 32 vCPUs (Intel Xeon)."]}